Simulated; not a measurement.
{"material": "amorphous SiO₂/largely crystalline HfO₂ with an oxide layer of 50% Na and 50% Ti", "family": "dipole layers between amorphous silica and largely crystalline hafnia", "design": {"dopant": "Ti", "codopant": "Na", "share": 50}, "added_cations_1e14_per_cm2": {"Na": 3.63, "Ti": 3.63}, "method": "Learned potentials made this structure. NEP89 quenched the two films, and PET-MAD relaxed them, and then, with every mass set to 25 u, melted the middle of the stack at 5000 K, held it at 3200 K for 4.5 ps, cooled it to 1400 K in 9 ps and then to 100 K, and relaxed it. r²SCAN at 500 eV (PAW, Γ point, dipole correction) then relaxed it for up to 12 steps, towards 0.12 eV/Å. Atoms tagged 0 stayed where the potentials put them, and those tagged 2 moved as one body. The undoped stacks' and crystalline oxides' values were calculated beforehand in the DFT code, with the same PAW files. A threshold shift is the vacuum step of a blank, which is the same stack with a layer of HfO₂, less this stack's.", "check_against_measurements": "This method missed its check: for six elements, differences between mean shifts were 0.32 V off, where 0.25 was allowed and predicting no change gives 0.44. That supports a large change's direction, and not its size. The other quantities are unchecked. No measured shift was compared for Na. Measured with Ti alone, in other stacks: about +0.25 V for 1 nm of its oxide (Maeng et al., Applied Physics Letters 96, 082905, 2010).", "limits": "There is no silicon channel, gate metal or fixed charge, and the layer was put at the interface by hand. The potentials have no explicit long-range electrostatics. PET-MAD's energies favour large dipoles more than r²SCAN's do, so it probably exaggerates differences between layers. The slab's free faces can set its gap. The melt's height is fixed by an assumed volume for each oxide, which the added thickness mostly repeats.", "note": "This is one small glass. Its step scatters from glass to glass by 0.6 to 1.2 V, depending on the layer, so only the mean of many is a prediction. A state's shares are as the DFT code divides it among the atoms, and another division would give other shares.", "zero_of_the_shifts": "The blank only adds HfO₂ to HfO₂, which should shift nothing, yet its vacuum step lies 0.26 ± 0.05 V from that of the stack with no layer, for an unknown cause. So the zero of these shifts is unsure by about that much, and those from the blank were mostly more negative than the measured ones.", "threshold_shift_of_all_cells_V": {"mean": -0.97, "standard_error": 0.075, "cells": 127, "mean_from_the_stack_with_no_layer": -0.704}, "r2SCAN": {"vacuum_step_hafnia_less_silica_eV": 0.074, "slab_gap_eV": 3.046, "highest_filled_state_shares": {"Si": 0.0, "O": 0.96, "Hf": 0.04, "Ti": 0.0, "Na": 0.0}, "lowest_empty_state_shares": {"Si": 0.01, "O": 0.23, "Hf": 0.01, "Ti": 0.76, "Na": 0.0}, "threshold_shift_V": -2.476, "largest_force_left_eV_per_angstrom": 0.094, "dopants": {"Na": {"effective_coordination_number": 4.07, "oxygen_bond_angstrom": 2.404, "share_of_its_oxygens_on_Si": 0.67, "share_of_its_oxygens_on_Hf": 0.44}, "Ti": {"effective_coordination_number": 4.3, "oxygen_bond_angstrom": 1.866, "share_of_its_oxygens_on_Si": 0.2, "share_of_its_oxygens_on_Hf": 0.8}}, "Si_O_Si_bridges": 44, "oxygens_on_one_Si": 8, "O_O_bonds": 0}, "structure_from_the_learned_potentials": {"cell_angstrom": [10.5, 10.5, 29.0], "elements": "Si O O O O O Si Si Si O O Si O O O O Si O Si O O Si Si O O O Si O O Si O O Si Si O Si O Si O O Si Si Si O O O O O Si O O O O O O O O O Si O O O Si O Si O Si O O O Si O Hf Hf Hf O O O O O O O O O O O O Hf Hf Hf O O Hf Hf Hf O Hf Hf O Hf Hf O O O O O Hf O O O Hf Hf O Hf O O O Hf O Hf O O O O O O O O Hf O O O O O O Hf Hf Hf O Hf O O O O O O Ti O Ti O O O Na O O Ti Ti Na O Na Na O", "tags": "111000101110100101011000000101000111100011001001010100101011011010010101222211222112211111121122212121211122111121112212211112222212212122211122111111111111111111", "positions_angstrom": [[9.714, 5.357, 11.524], [9.086, 5.291, 10.044], [5.811, 10.053, 10.593], [1.648, 9.165, 5.837], [3.771, 7.743, 5.459], [7.476, 1.032, 6.1], [1.455, 2.174, 13.483], [8.667, 5.42, 8.513], [8.818, 8.245, 12.505], [1.538, 2.957, 12.027], [6.045, 4.039, 11.162], [5.131, 8.196, 6.246], [10.099, 9.015, 11.876], [7.151, 5.95, 8.394], [3.136, 3.356, 7.403], [7.282, 8.274, 11.91], [9.757, 3.975, 6.491], [9.252, 4.165, 12.461], [4.71, 3.02, 7.375], [5.004, 4.027, 13.662], [1.964, 4.217, 9.614], [0.182, 9.459, 6.453], [2.316, 7.725, 6.156], [6.136, 0.165, 8.123], [9.752, 8.157, 6.116], [8.655, 4.036, 7.68], [6.038, 0.501, 6.563], [2.559, 7.174, 12.68], [9.465, 2.635, 5.686], [1.941, 4.294, 11.229], [4.958, 1.707, 6.437], [1.26, 6.576, 5.736], [10.224, 6.617, 6.301], [3.199, 8.214, 11.646], [0.545, 3.041, 14.524], [5.783, 2.596, 10.349], [8.695, 8.868, 14.002], [5.891, 5.716, 7.405], [1.317, 1.88, 8.704], [0.708, 3.971, 7.208], [6.964, 0.078, 9.526], [4.698, 3.716, 12.128], [0.189, 0.71, 8.863], [9.818, 6.382, 7.872], [6.553, 10.291, 13.26], [0.458, 9.828, 8.029], [9.933, 0.17, 5.737], [7.088, 1.655, 10.204], [9.016, 1.282, 6.454], [2.182, 9.496, 11.508], [6.062, 6.858, 6.23], [0.207, 0.456, 10.437], [9.345, 1.273, 8.074], [4.539, 5.926, 8.296], [3.497, 7.615, 10.141], [2.402, 7.455, 7.766], [9.132, 6.694, 12.231], [9.585, 5.311, 5.563], [0.735, 10.197, 11.766], [3.449, 4.664, 11.693], [4.741, 8.423, 7.817], [4.64, 2.189, 11.499], [7.248, 9.512, 14.565], [5.104, 2.772, 8.919], [6.044, 9.361, 12.004], [5.697, 9.625, 5.74], [1.774, 3.389, 8.273], [0.83, 5.453, 11.463], [5.662, 4.224, 6.805], [4.663, 8.568, 12.312], [3.788, 7.325, 8.573], [8.265, 9.736, 9.544], [4.37, 4.433, 23.101], [7.87, 9.686, 23.119], [6.119, 1.769, 22.004], [7.87, 0.654, 21.727], [7.823, 7.184, 17.56], [9.649, 1.881, 19.866], [6.121, 8.391, 23.488], [4.371, 3.18, 21.516], [7.873, 8.435, 21.534], [3.244, 3.169, 16.479], [7.457, 2.224, 17.487], [6.117, 5.58, 23.534], [6.116, 0.335, 23.54], [2.36, 0.335, 16.161], [6.206, 7.129, 19.881], [1.192, 3.589, 16.551], [6.279, 0.474, 17.257], [4.365, 6.57, 19.24], [4.346, 4.672, 18.882], [4.37, 0.653, 21.719], [9.289, 4.829, 14.439], [9.902, 5.704, 18.096], [4.369, 9.687, 23.116], [0.869, 0.654, 21.72], [0.869, 4.435, 23.106], [6.393, 6.686, 16.151], [4.372, 8.433, 21.532], [7.997, 2.859, 19.398], [7.868, 4.433, 23.104], [9.845, 4.652, 16.35], [2.619, 0.337, 23.537], [6.117, 2.181, 19.887], [7.703, 5.928, 14.838], [0.422, 7.395, 17.619], [2.621, 7.023, 22.013], [9.616, 3.141, 23.479], [10.073, 9.79, 19.196], [5.852, 4.612, 16.398], [4.253, 2.756, 19.306], [0.855, 8.265, 19.333], [9.622, 8.394, 23.49], [7.822, 8.218, 19.319], [1.041, 4.661, 18.225], [2.133, 9.665, 18.537], [7.87, 5.909, 21.721], [9.619, 1.772, 22.008], [6.346, 8.243, 14.928], [9.621, 7.024, 22.014], [2.621, 5.582, 23.534], [4.536, 7.531, 17.518], [9.591, 7.113, 19.832], [8.408, 4.641, 18.916], [2.531, 1.831, 19.836], [2.621, 3.142, 23.472], [0.865, 3.181, 21.522], [9.621, 0.336, 23.541], [2.62, 1.77, 22.002], [7.869, 3.181, 21.519], [4.759, 10.105, 16.177], [9.619, 5.582, 23.534], [0.871, 5.906, 21.72], [2.571, 7.114, 19.862], [0.87, 8.432, 21.532], [0.806, 0.936, 19.058], [0.87, 9.688, 23.115], [6.12, 7.024, 22.012], [6.118, 3.139, 23.473], [3.168, 9.102, 16.849], [4.575, 6.294, 15.037], [8.091, 3.16, 14.652], [4.371, 5.906, 21.715], [2.62, 8.394, 23.486], [2.939, 1.93, 14.1], [5.637, 1.955, 15.464], [3.694, 1.419, 15.809], [4.578, 1.47, 17.834], [1.964, 6.689, 14.381], [0.743, 0.727, 13.015], [2.163, 8.118, 15.46], [0.598, 1.931, 17.437], [8.111, 2.176, 12.569], [7.609, 10.439, 15.792], [6.947, 9.843, 18.698], [6.883, 3.102, 15.93], [4.212, 4.583, 15.277], [5.976, 6.459, 13.088], [2.357, 5.042, 15.172], [9.826, 8.271, 9.433], [10.231, 8.522, 15.773], [0.214, 6.393, 14.333]]}, "structure_after_r2SCAN": {"cell_angstrom": [10.5, 10.5, 29.0], "elements": "Si O O O O O Si Si Si O O Si O O O O Si O Si O O Si Si O O O Si O O Si O O Si Si O Si O Si O O Si Si Si O O O O O Si O O O O O O O O O Si O O O Si O Si O Si O O O Si O Hf Hf Hf O O O O O O O O O O O O Hf Hf Hf O O Hf Hf Hf O Hf Hf O Hf Hf O O O O O Hf O O O Hf Hf O Hf O O O Hf O Hf O O O O O O O O Hf O O O O O O Hf Hf Hf O Hf O O O O O O Ti O Ti O O O Na O O Ti Ti Na O Na Na O", "tags": "111000101110100101011000000101000111100011001001010100101011011010010101222211222112211111121122212121211122111121112212211112222212212122211122111111111111111111", "positions_angstrom": [[9.628, 5.2, 11.549], [9.084, 5.236, 10.03], [5.781, 9.94, 10.576], [1.648, 9.165, 5.837], [3.771, 7.743, 5.459], [7.476, 1.032, 6.1], [1.344, 1.958, 13.449], [8.667, 5.42, 8.513], [8.723, 8.078, 12.481], [1.456, 2.747, 11.985], [5.95, 3.925, 11.238], [5.131, 8.196, 6.246], [9.978, 8.874, 11.815], [7.151, 5.95, 8.394], [3.136, 3.356, 7.403], [7.21, 8.122, 11.839], [9.757, 3.975, 6.491], [9.102, 3.979, 12.412], [4.71, 3.02, 7.375], [4.882, 3.722, 13.719], [1.939, 4.178, 9.639], [0.182, 9.459, 6.453], [2.316, 7.725, 6.156], [6.136, 0.165, 8.123], [9.752, 8.157, 6.116], [8.655, 4.036, 7.68], [6.038, 0.501, 6.563], [2.483, 7.016, 12.683], [9.465, 2.635, 5.686], [1.865, 4.128, 11.262], [4.958, 1.707, 6.437], [1.26, 6.576, 5.736], [10.224, 6.617, 6.301], [3.115, 8.066, 11.662], [0.403, 2.793, 14.474], [5.731, 2.522, 10.363], [8.59, 8.657, 13.987], [5.891, 5.716, 7.405], [1.317, 1.88, 8.704], [0.708, 3.971, 7.208], [6.927, 0.021, 9.539], [4.6, 3.518, 12.172], [0.189, 0.71, 8.863], [9.818, 6.382, 7.872], [6.483, 10.088, 13.266], [0.458, 9.828, 8.029], [9.933, 0.17, 5.737], [7.039, 1.58, 10.231], [9.016, 1.282, 6.454], [2.077, 9.328, 11.492], [6.062, 6.858, 6.23], [0.189, 0.36, 10.414], [9.345, 1.273, 8.074], [4.539, 5.926, 8.296], [3.457, 7.53, 10.139], [2.402, 7.455, 7.766], [9.048, 6.532, 12.248], [9.585, 5.311, 5.563], [0.638, 10.035, 11.736], [3.358, 4.488, 11.776], [4.741, 8.423, 7.817], [4.553, 2.038, 11.438], [7.124, 9.247, 14.566], [5.104, 2.772, 8.919], [5.977, 9.21, 11.978], [5.697, 9.625, 5.74], [1.774, 3.389, 8.273], [0.745, 5.259, 11.543], [5.662, 4.224, 6.805], [4.584, 8.446, 12.289], [3.788, 7.325, 8.573], [8.243, 9.704, 9.512], [4.134, 4.018, 23.063], [7.634, 9.27, 23.081], [5.884, 1.353, 21.966], [7.634, 0.238, 21.689], [7.609, 6.83, 17.531], [9.405, 1.498, 19.813], [5.886, 7.976, 23.45], [4.135, 2.764, 21.478], [7.638, 8.019, 21.496], [3.05, 2.854, 16.447], [7.252, 1.918, 17.456], [5.882, 5.165, 23.496], [5.881, -0.081, 23.502], [2.22, -0.002, 16.09], [5.987, 6.741, 19.846], [1.006, 3.244, 16.538], [6.102, 0.164, 17.278], [4.145, 6.194, 19.225], [4.131, 4.295, 18.855], [4.134, 0.237, 21.681], [9.108, 4.567, 14.433], [9.712, 5.335, 18.096], [4.134, 9.272, 23.078], [0.634, 0.238, 21.682], [0.634, 4.019, 23.068], [6.196, 6.409, 16.133], [4.136, 8.017, 21.494], [7.766, 2.504, 19.385], [7.633, 4.017, 23.066], [9.667, 4.336, 16.323], [2.384, -0.078, 23.499], [5.886, 1.769, 19.831], [7.516, 5.636, 14.814], [0.208, 7.023, 17.598], [2.386, 6.607, 21.975], [9.381, 2.726, 23.441], [9.848, 9.414, 19.158], [5.667, 4.339, 16.391], [4.019, 2.382, 19.291], [0.638, 7.901, 19.303], [9.387, 7.978, 23.452], [7.6, 7.845, 19.302], [0.848, 4.285, 18.214], [1.908, 9.314, 18.489], [7.635, 5.493, 21.683], [9.383, 1.356, 21.97], [6.227, 7.956, 14.862], [9.386, 6.609, 21.976], [2.386, 5.166, 23.496], [4.346, 7.173, 17.501], [9.374, 6.729, 19.8], [8.208, 4.27, 18.896], [2.308, 1.431, 19.798], [2.385, 2.726, 23.434], [0.63, 2.765, 21.484], [9.385, -0.079, 23.503], [2.384, 1.355, 21.964], [7.634, 2.766, 21.481], [4.614, 9.771, 16.162], [9.384, 5.166, 23.496], [0.636, 5.49, 21.682], [2.346, 6.739, 19.818], [0.634, 8.016, 21.494], [0.573, 0.574, 19.028], [0.634, 9.272, 23.077], [5.885, 6.608, 21.974], [5.883, 2.724, 23.435], [3.02, 8.787, 16.859], [4.385, 6.021, 14.99], [7.931, 2.881, 14.625], [4.136, 5.491, 21.677], [2.384, 7.978, 23.448], [2.812, 1.665, 14.058], [5.483, 1.637, 15.448], [3.551, 1.098, 15.792], [4.347, 1.125, 17.781], [1.83, 6.418, 14.374], [0.596, 0.535, 12.994], [1.992, 7.802, 15.495], [0.43, 1.565, 17.389], [8.116, 1.897, 12.588], [7.45, 10.124, 15.837], [6.711, 9.46, 18.676], [6.702, 2.815, 15.901], [4.021, 4.309, 15.293], [5.817, 6.285, 13.082], [2.184, 4.772, 15.188], [9.809, 8.258, 9.442], [10.093, 8.228, 15.791], [0.083, 6.115, 14.317]]}, "run_times": ["melt and quench of 2 cells with the learned potential PET-MAD, 64 runs (162 atoms): 1,758 to 5,861 s each on 4 vCPUs (AMD EPYC, Intel Xeon).", "r²SCAN relaxation, 127 runs (162 atoms): 90 to 885 s each on 16 vCPUs (AMD EPYC, Intel Xeon).", "HSE06 single point, 4 runs (162 atoms): 445 to 780 s each on 16 vCPUs (AMD EPYC, Intel Xeon)."]}